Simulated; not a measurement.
{"formula": "FePd", "space_group": "P4/mmm", "property": "pair of antisites", "of": {"defect": "Fe and Pd on each other's sites", "charge": 0}, "method": {"name": "r²SCAN supercell, relaxed in a fixed cell", "program": "dft", "known_error": "It wasn't checked against measurement; in seven tests a larger cell changed it by up to 0.34 eV, and may change it by more where the two atoms aren't neighbours or leave their sites."}, "notes": ["Two nearby atoms of unlike elements, from among Fe and Pd, were exchanged in a ferromagnetic supercell of 64 atoms that repeats every 10.7 Å, and all atoms were relaxed in the fixed cell.", "The remaining notes are on the crystal's structure and ground state.", "r²SCAN puts the magnetic metals Cr, Fe and Co too low in energy beside many of their compounds, so one that has been made can seem unstable, most of all where that element is among its competing phases.", "r²SCAN can give a metal moments that are too large, or that the real one lacks, and can choose the wrong order."], "values": {"energy_to_exchange_two_nearby_atoms_eV": 0.44}, "structure": {"cell": {"a": 2.706, "c": 3.738}, "sites": [["Fe", "1a", 0, 0, 0], ["Pd", "1d", 0.5, 0.5, 0.5]], "relaxed_in": "r²SCAN", "starting_structure": "a calculated one from the Materials Project"}, "ground_state": {"method": "r²SCAN", "program": "dft", "energy_above_hull_meV_per_atom": 3, "magnetic_order": "ferromagnetic"}, "notes_on_the_results": {"notes": ["The pair is Fe–Pd (2.68 Å), whose exchange takes 0.44 eV.", "The mean distance to the atoms that were nearest to each site goes from 2.69 to 2.70 Å with Pd on Fe's site and from 2.69 to 2.66 Å with Fe on Pd's site.", "The exchanged atoms' moments: Pd +0.3 μB, against +0.4 on its own site; Fe +3.1 μB, against +3.3 on its own site. Each is counted in a sphere whose size follows the atom's shortest bond, so part of a change can come from that. It changes the crystal's net moment by −0.13 μB.", "A learned potential (PET-OMat) gave DFT its first guess, and found no other low minimum by pushing the atoms around this pair, leaving aside any in which it goes back."]}, "run_times": {"this_property": ["The learned potential PET-OMat, relaxations of a supercell with an antisite pair (64 atoms, 1 defect position): 29 s on 16 vCPUs (AMD EPYC).", "r²SCAN relaxation in a fixed cell, 2 runs (64 atoms, 16 k-points, spin-polarised): 22 min (4 steps) and 42 min (6 steps) on 16 vCPUs (Intel Xeon).", "r²SCAN single point, 3 runs (64 atoms, 16 k-points, spin-polarised): 12 to 13 min each on 16 vCPUs, summing to 36 min.", "r²SCAN single point, 2 runs (2 atoms, spin-polarised): 5 s (512 k-points) and 27 s (6,144 k-points) on 4 vCPUs (Intel Xeon).", "r²SCAN single point (64 atoms, 192 k-points, spin-polarised): 3.3 h on 32 vCPUs (AMD EPYC).", "Together these used 132 vCPU-hours.", "Its runs, timed or not, include those on the perfect crystal."]}}